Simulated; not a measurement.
{"formula": "CsPaN2", "space_group": "R-3m", "property": "electric field gradients and quadrupole couplings", "method": {"name": "r²SCAN", "program": "dft", "known_error": "In our tests on 74 crystals, 83 quadrupole couplings of various elements lay typically 10% from the measured ones, and within 25% four times in five, though small ones can be far off."}, "notes": ["The gradients are for atoms at rest. Vzz is the tensor's principal value of largest size. A coupling is the size of eQVzz/h, for the isotope's tabulated quadrupole moment Q (Stone, IAEA, INDC(NDS)-0833, 2021). The gradients are calculated with harder PAW data than usual, which can change the gradients at elements other than Pa by about a tenth.", "Spin–orbit coupling is left out, which can move the gradients at and beside Pa. In our tests it moved some heavy elements' by next to nothing, and Bi's in Bi₂Se₃ by over half.", "The remaining notes are on the crystal's structure and ground state.", "Few compounds of Pa have been made, so a missing competing phase is likelier than usual.", "The gap in r²SCAN is typically 20 to 30% too narrow, by our tests.", "With spin–orbit coupling a gap in r²SCAN is usually too narrow, so it needn't be nearer the real one than the gap without."], "structure": {"cell": {"a": 3.626, "c": 21.227}, "sites": [["Cs", "3a", 0, 0, 0], ["Pa", "3b", 0, 0, 0.5], ["N", "6c", 0, 0, 0.2145]], "relaxed_in": "r²SCAN", "starting_structure": "a calculated one from the Alexandria database"}, "values": {"sites": {"Cs": {"Vzz_1e21_V_per_m2": -27.6, "asymmetry": 0.0, "isotope": "133Cs", "quadrupole_coupling_size_MHz": 2.29, "highest_NQR_line_MHz": 0.491}, "Pa": {"Vzz_1e21_V_per_m2": 85.1, "asymmetry": 0.0, "Vzz_axis": "along c"}, "N": {"Vzz_1e21_V_per_m2": 2.02, "asymmetry": 0.0, "isotope": "14N", "quadrupole_coupling_size_MHz": 0.998, "highest_NQR_line_MHz": 0.748}}}, "ground_state": {"method": "r²SCAN", "program": "dft", "energy_above_hull_meV_per_atom": 0, "magnetic_order": "none"}, "run_times": {"this_property": ["r²SCAN single point with electric field gradients (4 atoms, 500 k-points, 800 eV cutoff): 37 s on 4 vCPUs (Intel Xeon)."]}}